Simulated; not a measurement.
{"formula": "SrReF6", "space_group": "R-3", "property": "magnetic ground state among collinear orders", "method": {"name": "r²SCAN", "program": "dft", "known_error": "On insulators without a U in our tests, it told rightly whether a magnet has a net moment or is an antiferromagnet in 124 of 135, missed measured ordered moments by 0.4 μB on average, and gave an order to 9 of 22 that really have none. Its competing phases and elements may have used any of our builds. Put on one zero, their energies agreed within 0.13 meV per atom in nine of ten, but about one magnetic run in fifty ended in another state."}, "notes": ["The moments are spins alone, and a site's is that within a sphere whose radius is about 0.4 of its atom's shortest bond. That holds only a third to three quarters of a 4d or 5d ion's spin.", "The values with spin–orbit coupling rest on a further run, with no atom moved and the spins started along c. All the others leave it out.", "With spin–orbit coupling a gap in r²SCAN is usually too narrow, so it needn't be nearer the real one than the gap without.", "The magnetic orders were compared without spin–orbit coupling, which is strong on Re, and can change which is lowest."], "caution": "Some of these results are doubtful; see the notes after them.", "structure": {"cell": {"a": 5.548, "c": 15.622}, "sites": [["Sr", "3a", 0, 0, 0], ["Re", "3b", 0, 0, 0.5], ["F", "18f", 0.0143, 0.2918, 0.5741]], "relaxed_in": "r²SCAN", "starting_structure": "a calculated one from the Alexandria database"}, "values": {"magnetic_order": "antiferromagnetic", "kind_of_order_is_decided_in_this_method": false, "net_moment_μB_per_formula_unit": 0.0, "site_moments_μB": {"Re": [1.49, -1.49], "F": [0.07, -0.07]}, "with_spin_orbit": {"sizes_of_spin_moments_μB": {"Re": 1.46}}, "without_it_on_the_same_k_points": {"sizes_of_spin_moments_μB": {"Re": 1.49}}, "list_of_orders": [{"order": "the ground state's order (spins opposed in none of the Re–Re pairs at 5.55 Å and all at 6.11 Å)", "energy_meV_per_magnetic_atom": -0.4}, {"order": "spins opposed in 2/3 of the Re–Re pairs at 5.55 Å and 1/3 at 6.11 Å", "energy_meV_per_magnetic_atom": -0.1}, {"order": "spins opposed in 2/3 of the Re–Re pairs at 5.55 Å and 2/3 at 6.11 Å", "energy_meV_per_magnetic_atom": -0.1}, {"order": "parallel spins", "energy_meV_per_magnetic_atom": 0}]}, "ground_state": {"method": "r²SCAN", "program": "dft", "energy_above_hull_meV_per_atom": 0}, "notes_on_the_results": {"notes": ["By their coarse meshes of k-points, the list's energies can be several meV off.", "The lowest orders that were compared lie within 1 meV per magnetic atom of each other, so in this method the crystal would order only below about 10 K, if at all, unless other pairs of spins couple more strongly.", "The magnetic order is undecided, since the lowest states are too close to rank with confidence. One of them has a net moment of 3.0 μB per formula unit, and the values are for another. Spins are parallel out to 5.55 Å, and opposed in all of the Re–Re pairs at 6.11 Å and in all at 8.26 Å. The spins form alternating (001) layers, 5.2 Å apart.", "This is the lowest state found from five collinear starts. The list's distances and energies, per Re, are from rougher runs with fewer k-points, on the structure relaxed from parallel spins. With the full k-points, and relaxed only where that promised a gain, this state lies 0.4 meV per Re below parallel spins. Relaxing this order promised next to no gain, so its structure is the one to which the parallel start relaxed. The gap depends on the order: in r²SCAN and on the same k-points, another state, with a net moment of 3.0 μB per formula unit, has a gap that is 0.07 eV narrower. The list leaves out the state without moments, which lies at +2052.", "Without a U, the gap in r²SCAN of a compound with moments on an open d shell can be several times too narrow."]}}